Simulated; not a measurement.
{"formula": "TiZn3", "space_group": "Pm-3m", "property": "magnetic ground state among collinear orders", "method": {"name": "r²SCAN", "program": "dft", "known_error": "On metals with no moment on V to Ni or in an f shell in our tests, it told rightly whether a magnet has a net moment or is an antiferromagnet in 4 of 7, gave moments to 7 of 18 that have no magnetic order, and made weak magnets' moments several times too large."}, "notes": ["The moments are spins alone, and a site's is that within a sphere whose radius is about 0.4 of its atom's shortest bond."], "caution": "Some of these results are doubtful; see the notes after them.", "values": {"magnetic_order": "antiferromagnetic", "kind_of_order_is_decided_in_this_method": true, "net_moment_μB_per_formula_unit": 0.0, "site_moments_μB": {"Ti": [0.7, -0.7]}, "list_of_orders": [{"order": "the ground state's order (spins opposed in all of the Ti–Ti pairs at 3.88 Å)", "energy_meV_per_magnetic_atom": -26}, {"order": "no moments", "energy_meV_per_magnetic_atom": 0}]}, "structure": {"cell": {"a": 3.878}, "sites": [["Ti", "1a", 0, 0, 0], ["Zn", "3c", 0, 0.5, 0.5]], "relaxed_in": "r²SCAN", "starting_structure": "a measured one from the Crystallography Open Database"}, "ground_state": {"method": "r²SCAN", "program": "dft", "energy_above_hull_meV_per_atom": 1}, "notes_on_the_results": {"notes": ["By their coarse meshes of k-points, the list's energies can be several meV off.", "Spins are opposed in all of the Ti–Ti pairs at 3.88 Å and in none at 5.48 Å. The spins form alternating (111) layers, 2.2 Å apart. Only some starts reach its moments, and DFT often gives such a metal moments that the real one lacks, so this one's may not be real.", "This is the lowest state found from six collinear starts. The list's distances and energies, per Ti, are from rougher runs with fewer k-points, on the structure relaxed from parallel spins. With the full k-points, and relaxed only where that promised a gain, this state lies 26 meV per Ti below the state without moments."]}}